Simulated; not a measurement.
{"formula": "Ba2SnP2", "space_group": "P2_1/c", "property": "Mössbauer parameters", "of": {"nucleus": "119Sn"}, "method": {"name": "r²SCAN+rVV10", "program": "dft", "known_error": "In our tests its isomer shifts missed 27 measured ones by 0.12 mm/s on average, and its splittings were typically a quarter off, and too large for tin(II)."}, "notes": ["The parameters are for atoms at rest. Velocities are for the γ ray of 23.87 keV. The splitting has the sign of eQVzz, for the excited level's tabulated quadrupole moment Q of −132 mb (Stone, IAEA, INDC(NDS)-0833, 2021).", "The isomer shift is against CaSnO₃ or SnO₂, from the density at the nucleus by a straight line that is fitted to the measured shifts of 27 sites. How well it ranks similar crystals hasn't been tested.", "Spin–orbit coupling is left out, which can move the gradients at and beside Sn. In our tests it moved some heavy elements' by next to nothing, and Bi's in Bi₂Se₃ by over half."], "caution": "The crystal's structure or ground state is in some doubt; see the notes after the results.", "values": {"sites": {"Sn": {"isomer_shift_mm_per_s": 2.06, "quadrupole_splitting_mm_per_s": -1.77, "Vzz_1e21_V_per_m2": 20.5, "asymmetry": 0.5, "Vzz_axis": "at 87° to its shortest bond (to P)"}}}, "structure": {"cell": {"a": 8.768, "b": 9.68, "c": 7.669, "beta": 104.73}, "sites": [["Ba", "4e", 0.0135, 0.1362, 0.2614], ["Ba", "4e", 0.4527, 0.6596, 0.0835], ["Sn", "4e", 0.3448, 0.051, 0.9869], ["P", "4e", 0.2184, 0.6136, 0.6569], ["P", "4e", 0.2434, 0.1098, 0.6611]], "relaxed_in": "r²SCAN+rVV10", "starting_structure": "a guess, made by putting other elements into another crystal's structure, and relaxing or resizing it with learned potentials"}, "ground_state": {"method": "r²SCAN+rVV10", "program": "dft", "energy_above_hull_meV_per_atom": 26, "magnetic_order": "none"}, "notes_on_the_results": {"notes": ["By Löwdin's projections, Sn's valence shell holds 1.32 s and 2.44 p electrons, of which the p orbital along the axis of Vzz holds 0.76 electrons, and the two across it 0.84 each on average. These counts move charge from anions to cations, so they compare only between sites with like neighbours, and to about 0.03 electron. In our tests an imbalance of under 0.2 electron followed the gradient poorly. In a few test crystals an s electron was worth about +3.6 mm/s of shift, and a p electron −0.4.", "The remaining notes are on the crystal's structure and ground state.", "At its size, the gap in r²SCAN+rVV10 is typically 20 to 40% too narrow, by our tests, and can be under half the real one."]}, "run_times": {"this_property": ["r²SCAN+rVV10 single point with electric field gradients (20 atoms, 72 k-points): 31 s on 16 vCPUs (AMD EPYC).", "r²SCAN+rVV10 single point (20 atoms, 72 k-points): 28 s on 16 vCPUs (AMD EPYC).", "Together these used 16 vCPU-minutes."]}}